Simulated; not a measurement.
{"formula": "RaPa4O10", "space_group": "I4/mmm", "property": "relaxed structure and formation energy", "method": {"name": "r²SCAN", "program": "dft", "known_error": "On compounds of Pa to Cm in our tests, with or without rVV10, it missed over 50 measured formation enthalpies by 0.07 to 0.08 eV per atom and 147 volumes by 2.2% on average."}, "notes": ["A learned potential took the relaxation's first steps, and DFT finished it. No distortion of lower symmetry was looked for, except any that an order of spins or orbitals brings, so the crystal may be unstable against one.", "The values with spin–orbit coupling rest on a further run, with no atom moved and the spins started along c. All the others leave it out. With Pa to Cm we haven't tested the coupling's effect on the formation energy against measurement, and it can differ much between functionals and between programs.", "The hull is built from a list of measured and predicted phases of these elements, in the same method. Most of those were relaxed by a learned potential and then loosely by DFT, which in a few left the potential's cell as it was.", "In our tests the cohesive energies of Th to Cm missed by up to 1 eV per atom.", "The states at the Fermi level are averaged over about 0.1 eV.", "A label such as Pa1 counts that element's sites, in the structure's order.", "The formation energy is relative to bcc Ra, tetragonal Pa and O₂ molecules.", "Our list of phases has no other structure of this formula, so none was compared.", "Nearly all the compounds of Ra from which the hull is built are copies of like elements' compounds, so a missing competing phase is likelier than usual.", "Few compounds of Pa have been made, so a missing competing phase is likelier than usual.", "A partly filled 5f shell has several states in r²SCAN, and a calculation can end in one that is up to 0.1 eV per atom above the lowest, with another gap and another ranking of the magnetic orders.", "The moments on protactinium are the spins alone, without the orbital moment, which opposes the spin and is usually as large or larger. The real moments on protactinium, and their order, may be quite different, or they may vanish.", "Radium and protactinium have no stable isotopes, so this crystal is radioactive.", "r²SCAN can give a metal moments that are too large, or that the real one lacks, and can choose the wrong order."], "caution": "Some of these results are doubtful; see the notes after them.", "values": {"formation_energy_eV_per_atom": -3.764, "energy_above_hull_meV_per_atom": 0, "cohesive_energy_eV_per_atom": 7.46, "band_gap_eV": 0.0, "states_at_fermi_level_per_eV_per_atom": 0.28, "unenhanced_sommerfeld_coefficient_mJ_per_K2_per_mol_of_atoms": 0.65, "density_g_per_cm3": 10.06, "volume_Å3_per_atom": 14.42, "magnetic_order": "antiferromagnetic", "kind_of_order_is_decided_in_this_method": false, "net_moment_μB_per_formula_unit": 0.0, "formation_energy_with_spin_orbit_eV_per_atom": -3.786, "band_gap_with_spin_orbit_eV": 0.0, "states_at_fermi_level_with_spin_orbit_per_eV_per_atom": 0.51, "dimensions_of_bonding": 3, "is_polar": false, "nearest_neighbours_Å": {"Pa–O": 2.21, "Ra–O": 2.77}, "neighbours": {"Ra": "8 O at 2.77 Å", "Pa1": "8 O (4 at 2.32 and 4 at 2.37 Å) [PaO₈ cube]", "Pa2": "8 O (4 at 2.21 and 4 at 2.47 Å) [PaO₈ cube]", "O1": "4 Pa at 2.37 Å", "O2": "2 Pa at 2.21 Å (122° apart) and 2 Ra at 2.77 Å", "O3": "4 Pa (2 at 2.32 and 2 at 2.47 Å)"}, "shortest_distances_of_other_pairs_Å": {"Ra–Ra": 3.85, "Pa–Pa": 3.85}, "lowest_mixture_of_other_formulas": [{"formula": "PaO2", "space_group": "Fm-3m", "share_of_atoms": 0.4, "formation_energy_eV_per_atom": -3.833, "structure_is_from": "the Materials Project"}, {"formula": "Ra2Pa2O7", "space_group": "Imma", "share_of_atoms": 0.367, "formation_energy_eV_per_atom": -3.631, "structure_is_by_analogy": true}, {"formula": "Pa2O5", "space_group": "R-3m", "share_of_atoms": 0.233, "formation_energy_eV_per_atom": -3.848, "structure_is_from": "our own calculations"}], "energy_above_that_mixture_meV_per_atom": -1}, "structure": {"cell": {"a": 3.853, "c": 29.13}, "sites": [["Ra", "2a", 0, 0, 0], ["Pa", "4e", 0, 0, 0.2023], ["Pa", "4e", 0, 0, 0.3948], ["O", "4d", 0, 0.5, 0.25], ["O", "8g", 0, 0.5, 0.0682], ["O", "8g", 0, 0.5, 0.1581]], "relaxed_in": "r²SCAN", "before_relaxation": {"source": "a guess, made by putting other elements into another crystal's structure, with its cell estimated from like compounds, by learned potentials and a fit to DFT's volumes", "space_group": "I4/mmm", "cell": {"a": 3.846, "c": 29.401}, "sites": [["Ra", "2a", 0, 0, 0], ["Pa", "4e", 0, 0, 0.2019], ["Pa", "4e", 0, 0, 0.3967], ["O", "4d", 0, 0.5, 0.25], ["O", "8g", 0, 0.5, 0.0651], ["O", "8g", 0, 0.5, 0.1562]]}}, "notes_on_the_results": {"notes": ["Through its 8 O, Ra shares edges with 4 Ra and 8 Pa. Through its 8 O, Pa1 shares edges with 12 Pa. Through its 8 O, Pa2 shares edges with 4 Ra and 8 Pa.", "The relaxed crystal is itself among the listed phases, one built by analogy with a form of BaPa₄O₁₀.", "The magnetic order is undecided, since the lowest states are too close to rank with confidence.", "Its Fermi level lies about 0.5 eV above a gap of about 2.2 eV, with 4 electrons between them for every 30 atoms. r²SCAN puts the filled 5f levels of protactinium too high and the empty ones too low, which can close a gap. Such salts are usually insulators, so the real crystal may well have a gap.", "Spin–orbit coupling's change in the states at the Fermi level is so large that it may come from a sharp peak in the density of states, and is then unreliable.", "Spin–orbit coupling takes its largest spin moment from 0.52 to 0.35 μB."]}, "run_times": {"relaxation_and_ground_state": ["The learned potential PET-MAD, first guess at the structure, which DFT may not use (15 atoms): 20 s on 4 vCPUs (Intel Xeon).", "r²SCAN single point, 11 runs (15 atoms): from 19 s (81 k-points, light settings) to 3.3 min (81 k-points, spin-polarised, light settings) on 4 vCPUs, summing to 15 min.", "r²SCAN single point, 14 runs (spin-polarised): from 32 s (30 atoms, 64 k-points, light settings) to 3.2 min (60 atoms, 36 k-points, light settings) on 16 vCPUs, summing to 20 min.", "r²SCAN relaxation, 3 runs (spin-polarised): from 2.0 min (15 atoms, 200 k-points, 7 steps) to 6.1 min (30 atoms, 98 k-points, 6 steps) on 16 vCPUs (Intel Xeon), summing to 11 min.", "r²SCAN single point with band energies (30 atoms, 200 k-points, bands at 77 k-points, spin-polarised): 2.6 min on 16 vCPUs (AMD EPYC).", "r²SCAN single point with density of states (30 atoms, 64 k-points, 512-point k-mesh for the density of states, spin-polarised): 3.2 min on 16 vCPUs (Intel Xeon).", "r²SCAN+SOC single point with density of states (30 atoms, 64 k-points, 512-point k-mesh for the density of states): 83 min on 16 vCPUs (Intel Xeon).", "Together these used 33 vCPU-hours."]}}